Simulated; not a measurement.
{"formula": "Y4ScMg3", "space_group": "P4/mmm", "property": "Bader charges", "method": {"name": "r²SCAN, with Bader's analysis of the density", "program": "our DFT code", "known_error": "In our tests on over 100 crystals, our DFT code's and VASP's mean charges of an element differed by 0.01 e in the median, and by about 0.3 e at most, in perchlorates, where our DFT code's match a calculation with all the electrons."}, "notes": ["Sites are numbered by element in the order of the structure's list, and are given only where an element's atoms differ by 0.05 e or more.", "A Bader charge is not an oxidation state: in a salt it's usually smaller, and in an alloy it also counts how the atoms share the space.", "Our own script averages the atoms' charges, and gives any maximum of the density on a bond between two like atoms of a non-metal or metalloid to those atoms.", "Electrons between the atoms, as in an electride, count as an atom's unless the density has a maximum there."], "caution": "The crystal's structure or ground state is in some doubt; see the notes after the results.", "structure": {"cell": {"a": 3.75, "c": 16.017}, "sites": [["Y", "2g", 0, 0, 0.13], ["Y", "2g", 0, 0, 0.378], ["Sc", "1c", 0.5, 0.5, 0], ["Mg", "1d", 0.5, 0.5, 0.5], ["Mg", "2h", 0.5, 0.5, 0.255]], "relaxed_in": "r²SCAN", "starting_structure": "a calculated one from the Alexandria database"}, "values": {"mean_charges_e": {"Y": 0.86, "Sc": -0.69, "Mg": -0.91}, "charges_of_unlike_sites_e": {"Y1": 0.77, "Y2": 0.95, "Mg1": -0.96, "Mg2": -0.89}, "mean_basin_volumes_Å3": {"Y": 24.8, "Sc": 33.3, "Mg": 30.9}}, "ground_state": {"method": "r²SCAN", "program": "our DFT code", "energy_above_hull_meV_per_atom": 22, "magnetic_order": "antiferromagnetic"}, "notes_on_the_results": {"notes": ["The remaining notes are on the crystal's structure and ground state.", "DFT often gives a metal weak moments that the real one lacks, so this one's may not be real."]}, "run_times": {"this_property": ["Our DFT code, r²SCAN single point with Bader charges, 2 runs (8 atoms, 392 k-points, spin-polarised): 2.4 to 6.0 min each on 4 vCPUs (AMD EPYC)."]}}